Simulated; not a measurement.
{"formula": "CsKNa2S2", "space_group": "P4mm", "property": "relaxed structure and formation energy", "method": {"name": "r²SCAN+rVV10", "program": "dft"}, "notes": ["A learned potential took the relaxation's first steps, and DFT finished it. No distortion of lower symmetry was looked for, except any that an order of spins or orbitals brings, so the crystal may be unstable against one.", "The hull is built from a list of measured and predicted phases of these elements, in the same method. Most of those were relaxed by a learned potential and then loosely by DFT, which in a few left the potential's cell as it was.", "A label such as S1 counts that element's sites, in the structure's order.", "The formation energy is relative to bcc Cs, bcc K, bcc Na and orthorhombic S₈.", "Our list of phases has no other structure of this formula, so none was compared.", "The gap in r²SCAN+rVV10 is typically 20 to 30% too narrow, by our tests."], "values": {"formation_energy_eV_per_atom": -1.291, "energy_above_hull_meV_per_atom": 25, "cohesive_energy_eV_per_atom": 2.98, "band_gap_eV": 2.9, "gap_is_direct": false, "least_direct_gap_eV": 2.99, "density_g_per_cm3": 2.81, "volume_Å3_per_atom": 27.75, "magnetic_order": "none", "dimensions_of_bonding": 3, "is_polar": true, "nearest_neighbours_Å": {"Na–S": 2.8, "Cs–S": 3.37, "K–S": 3.46}, "neighbours": {"Cs": "5 S (1 at 3.37 and 4 at 3.51 Å) [CsS₅ square pyramid; 1 more S at 4.27 Å]", "K": "5 S (1 at 3.46 and 4 at 3.48 Å) [KS₅ square pyramid]", "Na": "4 S at 2.80 Å [NaS₄ tetrahedron]", "S1": "4 Na at 2.80 Å, 1 Cs at 3.37 Å and 4 K at 3.48 Å", "S2": "4 Na at 2.80 Å, 1 K at 3.46 Å and 4 Cs at 3.51 Å"}, "shortest_distances_of_other_pairs_Å": {"Na–Na": 3.3, "K–Na": 3.52, "Cs–Na": 3.59}, "lowest_mixture_of_other_formulas": [{"formula": "CsNaS", "space_group": "P4/nmm", "share_of_atoms": 0.5, "formation_energy_eV_per_atom": -1.323, "structure_is_from": "the Materials Project"}, {"formula": "KNaS", "space_group": "Pnma", "share_of_atoms": 0.5, "formation_energy_eV_per_atom": -1.309, "structure_is_from": "the Materials Project"}], "energy_above_that_mixture_meV_per_atom": 25}, "structure": {"cell": {"a": 4.67, "c": 7.635}, "sites": [["Cs", "1a", 0, 0, 0], ["K", "1b", 0.5, 0.5, 0.298], ["Na", "2c", 0.5, 0, 0.6434], ["S", "1a", 0, 0, 0.4407], ["S", "1b", 0.5, 0.5, 0.8452]], "relaxed_in": "r²SCAN+rVV10", "before_relaxation": {"source": "a calculated one from the Open Quantum Materials Database", "space_group": "P4mm", "cell": {"a": 4.708, "c": 7.699}, "sites": [["Cs", "1a", 0, 0, 0], ["K", "1b", 0.5, 0.5, 0.2949], ["Na", "2c", 0.5, 0, 0.6416], ["S", "1a", 0, 0, 0.4379], ["S", "1b", 0.5, 0.5, 0.8472]]}}, "notes_on_the_results": {"notes": ["Through its 4 S, Na shares edges with 4 Na, and corners with 4 Na (Na–S–Na 113°). That count leaves out Cs and K.", "No moments survive from a start with parallel spins.", "The band gap is indirect, from Z to Γ. The least direct gap lies at Γ."], "on_the_method": {"known_error": "On compounds with a large volume per atom in our tests, it missed measured formation enthalpies by 0.06 eV per atom and volumes by 1.7% on average. Its competing phases and elements may have used any of our builds. Put on one zero, their energies agreed within 0.13 meV per atom in nine of ten, but about one magnetic run in fifty ended in another state."}}, "run_times": {"relaxation_and_ground_state": ["The learned potential PET-MAD, first guess at the structure, which DFT may not use (6 atoms): 8 s on 4 vCPUs (AMD EPYC).", "r²SCAN+rVV10 single point, 2 runs (6 atoms): 9 s (216 k-points) and 13 s (75 k-points, spin-polarised) on 4 vCPUs (Intel Xeon).", "r²SCAN+rVV10 relaxation (6 atoms, 75 k-points, 6 steps): 21 s on 4 vCPUs (Intel Xeon).", "r²SCAN+rVV10 single point with band energies, 3 runs (6 atoms, 75 k-points): from 7 s (bands at 13 k-points) to 16 s (bands at 57 k-points) on 4 vCPUs (Intel Xeon), summing to 31 s.", "Together these used 5.5 vCPU-minutes."]}}